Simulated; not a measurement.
{"formula": "CsLaCdBr6", "space_group": "P-31c", "property": "Bader charges", "method": {"name": "r²SCAN+rVV10, with Bader's analysis of the density", "program": "our DFT code", "known_error": "In our tests on over 100 crystals, our DFT code's and VASP's mean charges of an element differed by 0.01 e in the median, and by about 0.3 e at most, in perchlorates, where our DFT code's match a calculation with all the electrons."}, "notes": ["A Bader charge is not an oxidation state: in a salt it's usually smaller, and in an alloy it also counts how the atoms share the space.", "Our own script averages the atoms' charges, and gives any maximum of the density on a bond between two like atoms of a non-metal or metalloid to those atoms.", "The remaining notes are on the crystal's structure and ground state.", "The gap of a halide in r²SCAN+rVV10 is typically 25 to 35% too narrow, by our tests."], "values": {"mean_charges_e": {"Cs": 0.87, "La": 2.03, "Cd": 1.11, "Br": -0.67}, "mean_basin_volumes_Å3": {"Cs": 40.5, "La": 21.9, "Cd": 17.1, "Br": 42.7}}, "structure": {"cell": {"a": 7.43, "c": 15.386}, "sites": [["Cs", "2b", 0, 0, 0], ["La", "2c", "1/3", "2/3", 0.25], ["Cd", "2d", "2/3", "1/3", 0.25], ["Br", "12i", 0.0164, 0.3865, 0.6414]], "relaxed_in": "r²SCAN+rVV10", "starting_structure": "a calculated one from the Alexandria database"}, "ground_state": {"method": "r²SCAN+rVV10", "program": "our DFT code", "energy_above_hull_meV_per_atom": 84, "magnetic_order": "none"}, "notes_on_the_results": {"notes": ["The basins leave out 9% of the cell, where the density is under 0.001 electrons per bohr³."]}, "run_times": {"this_property": ["Our DFT code, r²SCAN+rVV10 single point with Bader charges (18 atoms, 75 k-points): 21 s on 16 vCPUs (Intel Xeon)."]}}